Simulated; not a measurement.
{"material": "MoSTe on MoTe₂", "family": "stacked monolayers of transition-metal dichalcogenides", "design": {"first": "MoTe2", "second": "MoSTe"}, "what": "The band offsets of one monolayer on another. The barrier for an electron is the second sheet's conduction edge less the first's, and for a hole the first's valence edge less the second's. Where a sheet's two faces are of different elements, the one named last faces the other sheet. A polar sheet's free structure may be given either way up. No sheet's stability was tested. Structures are Cartesian, in Å.", "method": "Each free sheet is relaxed in r²SCAN+rVV10 within its structure type, after a rough relaxation in PBEsol. Its band edges against the vacuum are HSE06's, with r²SCAN's shift by spin–orbit coupling. A slightly strained common cell, relaxed in r²SCAN+rVV10, adds the dipole that joining makes. It stands for a twisted or incommensurate stack, on which the spacing and binding depend. The sheets' mixing of states and screening of each other are left out, as are excitons, and an alloy is one ordered cell. All is in VASP, without spin polarisation.", "check_against_measurements": {"summary": "Five measured barriers for electrons, all between dichalcogenides of Mo, W or Pt, were missed by 0.07 eV on average, and the difference between two that share a sheet by 0.13 eV, against 0.29 for predicting no change. Three are differences of excitons' energies that neglect their binding, so are probably too small (Baranowski 2017, Catanzaro 2023, Zhao 2024), one is converted from a valence offset (Li 2021, with Goryca 2019's gaps), and the only one from tunnelling spectra was missed by 0.26 eV (Zhang 2025). No polar sheet, no sheet of Zr, Hf or Pd, and no gap or binding energy was checked.", "properties": {"barrier for electrons": {"bar": "missed, with only five measured junctions and four independent changes, where it asks for six of each (their error in a change was 0.13 eV, against 0.29 for predicting none)", "least_change_taken_as_resolved": "0.3 eV"}}, "failed": {"barrier for holes": "an error in a change of 1.12 eV, against a bar of 0.35 and 1.07 for predicting no change, mostly through three doubtful measurements among nine"}}, "caution": "Some of these results are doubtful; see the notes after them.", "first": {"name": "MoTe2", "formula": "MoTe2", "structure_type": "trigonal prisms, like MoS₂", "edges_against_the_facing_vacuum_eV": {"r2SCAN": {"valence": -5.036, "conduction": -3.867}, "HSE06": {"valence": -5.216, "conduction": -3.713}, "HSE06_with_spin_orbit_shift": {"valence": -5.084, "conduction": -3.716}}, "edges_in_this_cell's_zone": ["K", "K"], "gap_eV": 1.367, "least_direct_gap_eV": 1.367, "vacuum_rise_from_far_to_facing_side_eV": 0.0, "before_relaxing": {"symbols": ["Te", "Mo", "Te"], "cell": [[3.5894, 0.0, 0.0], [-1.7947, 3.108512, 0.0], [0.0, 0.0, 17.58497]], "positions": [[0.0, 2.072341, 7.0], [0.0, 0.0, 8.792485], [0.0, 2.072341, 10.58497]]}, "relaxed": {"symbols": ["Te", "Mo", "Te"], "cell": [[3.542262, 0.0, 0.0], [-1.771131, 3.067689, 0.0], [0.0, 0.0, 17.591053]], "positions": [[-0.0, 2.045126, 7.0], [-0.0, 0.0, 8.795526], [-0.0, 2.045126, 10.591053]]}}, "second": {"name": "MoSTe", "formula": "MoTeS", "structure_type": "trigonal prisms, like MoS₂", "edges_against_the_facing_vacuum_eV": {"r2SCAN": {"valence": -4.525, "conduction": -3.407}, "HSE06": {"valence": -4.752, "conduction": -3.243}, "HSE06_with_spin_orbit_shift": {"valence": -4.738, "conduction": -3.248}}, "edges_in_this_cell's_zone": ["0.06 Å⁻¹ from Γ", "K"], "gap_eV": 1.49, "least_direct_gap_eV": 1.747, "vacuum_rise_from_far_to_facing_side_eV": -1.564, "before_relaxing": {"symbols": ["S", "Mo", "Te"], "cell": [[3.1571, 0.0, 0.0], [-1.57855, 2.734129, 0.0], [0.0, 0.0, 17.622371]], "positions": [[-0.0, 1.822753, 7.0], [0.0, 0.0, 8.576602], [-0.0, 1.822753, 10.622371]]}, "relaxed": {"symbols": ["S", "Mo", "Te"], "cell": [[3.353592, 0.0, 0.0], [-1.676796, 2.904296, 0.0], [0.0, 0.0, 17.358721]], "positions": [[-0.0, 1.936197, 7.0], [-0.0, 0.0, 8.468787], [-0.0, 1.936197, 10.358721]]}}, "alignment": "type II, with electrons in MoTe₂ and holes in MoSTe, 1.08 eV apart", "barriers_from_first_into_second_eV": {"electron": 0.413, "hole": -0.291}, "stack": {"principal_strains": [[-0.0073, -0.0073], [0.0074, 0.0074]], "spacing_A": 3.937, "rigid_binding_meV_per_A2": 17.42, "rise_of_second_sheet_by_the_dipole_eV": -0.055, "before_relaxing": {"symbols": ["Te", "Mo", "Te", "Te", "Mo", "Te", "Te", "Mo", "Te", "Te", "Mo", "Te", "Te", "Mo", "Te", "Te", "Mo", "Te", "Te", "Mo", "Te", "Te", "Mo", "Te", "Te", "Mo", "Te", "Te", "Mo", "Te", "Te", "Mo", "Te", "Te", "Mo", "Te", "S", "Mo", "Te", "S", "Mo", "Te", "S", "Mo", "Te", "S", "Mo", "Te", "S", "Mo", "Te", "S", "Mo", "Te", "S", "Mo", "Te", "S", "Mo", "Te", "S", "Mo", "Te", "S", "Mo", "Te", "S", "Mo", "Te", "S", "Mo", "Te", "S", "Mo", "Te"], "cell": [[12.181482, 0.0, 0.0], [-6.090741, 10.549472, 0.0], [0.0, 0.0, 24.531774]], "positions": [[-1.015123, 8.791227, 7.0], [-3.04537, 8.791227, 8.795526], [-1.015123, 8.791227, 10.591053], [-1.015123, 5.274736, 7.0], [-3.04537, 5.274736, 8.795526], [-1.015123, 5.274736, 10.591053], [2.030247, 7.032982, 7.0], [0.0, 7.032982, 8.795526], [2.030247, 7.032982, 10.591053], [5.075618, 8.791227, 7.0], [3.045371, 8.791227, 8.795526], [5.075618, 8.791227, 10.591053], [2.030247, 3.516491, 7.0], [0.0, 3.516491, 8.795526], [2.030247, 3.516491, 10.591053], [5.075617, 5.274736, 7.0], [3.045371, 5.274736, 8.795526], [5.075617, 5.274736, 10.591053], [-4.060494, 7.032982, 7.0], [6.090741, 7.032982, 8.795526], [-4.060494, 7.032982, 10.591053], [2.030247, 0.0, 7.0], [0.0, 0.0, 8.795526], [2.030247, 0.0, 10.591053], [5.075617, 1.758245, 7.0], [3.04537, 1.758245, 8.795526], [5.075617, 1.758245, 10.591053], [8.120988, 3.516491, 7.0], [6.090741, 3.516491, 8.795526], [8.120988, 3.516491, 10.591053], [8.120988, 0.0, 7.0], [6.090741, 0.0, 8.795526], [8.120988, 0.0, 10.591053], [-1.015123, 1.758245, 7.0], [9.136111, 1.758245, 8.795526], [-1.015123, 1.758245, 10.591053], [8.743334, 1.251997, 17.531774], [10.148889, 2.604494, 16.062987], [8.743334, 1.251997, 14.173053], [6.400741, 3.686491, 17.531774], [7.806297, 5.038987, 16.062987], [6.400741, 3.686491, 14.173053], [5.463704, 0.4405, 17.531774], [6.869259, 1.792996, 16.062987], [5.463704, 0.4405, 14.173053], [4.058149, 6.120985, 17.531774], [5.463704, 7.473481, 16.062987], [4.058149, 6.120985, 14.173053], [3.121111, 2.874993, 17.531774], [4.526667, 4.227489, 16.062987], [3.121111, 2.874993, 14.173053], [-3.906666, 10.178474, 17.531774], [3.58963, 0.981498, 16.062987], [-3.906666, 10.178474, 14.173053], [1.715556, 8.555478, 17.531774], [3.121111, 9.907974, 16.062987], [1.715556, 8.555478, 14.173053], [0.778519, 5.309487, 17.531774], [2.184074, 6.661983, 16.062987], [0.778519, 5.309487, 14.173053], [-0.158518, 2.063495, 17.531774], [1.247037, 3.415991, 16.062987], [-0.158518, 2.063495, 14.173053], [4.995186, 9.366976, 17.531774], [0.31, 0.17, 16.062987], [4.995186, 9.366976, 14.173053], [-1.564074, 7.74398, 17.531774], [-0.158518, 9.096477, 16.062987], [-1.564074, 7.74398, 14.173053], [9.680371, 4.497989, 17.531774], [-1.095555, 5.850485, 16.062987], [9.680371, 4.497989, 14.173053], [7.337778, 6.932483, 17.531774], [-3.438148, 8.284979, 16.062987], [7.337778, 6.932483, 14.173053]]}, "relaxed": {"symbols": ["Te", "Mo", "Te", "Te", "Mo", "Te", "Te", "Mo", "Te", "Te", "Mo", "Te", "Te", "Mo", "Te", "Te", "Mo", "Te", "Te", "Mo", "Te", "Te", "Mo", "Te", "Te", "Mo", "Te", "Te", "Mo", "Te", "Te", "Mo", "Te", "Te", "Mo", "Te", "S", "Mo", "Te", "S", "Mo", "Te", "S", "Mo", "Te", "S", "Mo", "Te", "S", "Mo", "Te", "S", "Mo", "Te", "S", "Mo", "Te", "S", "Mo", "Te", "S", "Mo", "Te", "S", "Mo", "Te", "S", "Mo", "Te", "S", "Mo", "Te", "S", "Mo", "Te"], "cell": [[12.181482, 0.0, 0.0], [-6.090741, 10.549472, 0.0], [0.0, 0.0, 24.892071]], "positions": [[-1.015061, 8.791329, 7.000354], [-3.044267, 8.791923, 8.804814], [-1.012771, 8.794961, 10.611766], [-1.015214, 5.274759, 7.000481], [-3.04449, 5.274258, 8.805662], [-1.015625, 5.275652, 10.614157], [2.030304, 7.032765, 7.000493], [0.000397, 7.033138, 8.806872], [2.031025, 7.031012, 10.614222], [5.075732, 8.79135, 7.000073], [3.044703, 8.790152, 8.805728], [5.076124, 8.787373, 10.60649], [2.030256, 3.516737, 7.000386], [-0.000932, 3.516855, 8.80615], [2.027634, 3.517771, 10.612462], [5.075372, 5.274846, 7.000378], [3.045409, 5.274556, 8.806545], [5.077797, 5.272176, 10.612514], [-4.060299, 7.032895, 7.000162], [6.0917, 7.031745, 8.804805], [-4.056331, 7.032911, 10.60825], [2.029978, 2e-06, 7.0], [-0.000943, -0.000144, 8.804397], [2.029192, 0.002948, 10.60509], [5.075595, 1.758078, 7.000383], [3.045169, 1.759819, 8.805032], [5.075686, 1.760851, 10.61283], [8.121175, 3.516691, 7.000436], [6.091217, 3.516472, 8.80523], [8.121039, 3.515747, 10.613915], [8.120786, -0.000165, 7.000393], [6.090734, 0.000784, 8.805561], [8.119643, -0.001164, 10.612849], [-1.014957, 1.758009, 7.000221], [9.134946, 1.757737, 8.805128], [-1.019824, 1.75704, 10.609352], [8.743616, 1.251589, 17.89109], [10.149462, 2.605135, 16.429605], [8.745146, 1.254528, 14.546575], [6.400169, 3.686203, 17.891099], [7.805518, 5.03827, 16.429587], [6.399201, 3.686524, 14.544908], [5.464683, 0.440709, 17.890842], [6.869431, 1.793024, 16.42849], [5.464552, 0.437145, 14.546615], [4.057187, 6.122171, 17.891681], [5.462291, 7.47401, 16.431517], [4.055249, 6.12349, 14.547254], [3.121508, 2.87498, 17.890938], [4.526514, 4.227714, 16.42923], [3.123368, 2.873415, 14.547596], [-3.906587, 10.177892, 17.891935], [3.590906, 0.980804, 16.430848], [-3.90557, 10.175404, 14.554965], [1.715632, 8.555066, 17.891841], [3.120483, 9.909039, 16.430534], [1.714626, 8.556675, 14.5461], [0.779429, 5.310971, 17.890782], [2.183477, 6.662786, 16.4295], [0.779567, 5.309717, 14.544666], [-0.15839, 2.063692, 17.89147], [1.248324, 3.416553, 16.430307], [-0.153828, 2.064987, 14.550555], [4.993983, 9.366228, 17.892071], [0.310447, 0.170548, 16.432816], [4.994837, 9.37087, 14.554049], [-1.563652, 7.743706, 17.891345], [-0.158548, 9.095703, 16.429695], [-1.565703, 7.740232, 14.548125], [-2.500714, 4.497642, 17.890795], [-1.09542, 5.84977, 16.429473], [-2.501281, 4.49835, 14.545643], [7.337215, 6.932627, 17.891412], [-3.438502, 8.283518, 16.432], [7.333459, 6.932019, 14.551773]]}}, "notes_on_the_results": {"warnings": ["One barrier is too near zero for this method to settle the type of alignment."]}, "run_times": ["r²SCAN+rVV10 relaxation of a free sheet in VASP, on 9×9 k-points (3 atoms): 271 s on 16 vCPUs (Intel Xeon).", "r²SCAN and HSE06 bands of a free sheet in VASP, on 18×18 k-points, 2 runs (3 atoms): 262 s each on 16 vCPUs (Intel Xeon).", "r²SCAN bands of a free sheet with spin–orbit coupling in VASP, on 36×36 k-points, 2 runs (3 atoms): 440 to 470 s each on 16 vCPUs (Intel Xeon).", "r²SCAN+rVV10 relaxation of a free sheet in VASP, on 10×10 k-points (3 atoms): 472 s on 16 vCPUs (Intel Xeon).", "r²SCAN+rVV10 search for the stack's spacing in VASP, on 2×2 k-points (75 atoms): 2,785 s on 60 vCPUs (AMD EPYC).", "r²SCAN+rVV10 relaxation of the stack in VASP, on 2×2 k-points (75 atoms): 1,065 s on 60 vCPUs (Intel Xeon).", "r²SCAN+rVV10 energy and dipole of the stack in VASP, on 2×2 k-points (75 atoms): 881 s on 60 vCPUs (AMD EPYC).", "r²SCAN+rVV10 energy and dipole of the stack's lower sheet in VASP, on 2×2 k-points (36 atoms): 495 s on 60 vCPUs (AMD EPYC).", "r²SCAN+rVV10 energy and dipole of the stack's upper sheet in VASP, on 2×2 k-points (39 atoms): 355 s on 60 vCPUs (Intel Xeon)."]}